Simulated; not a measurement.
{"formula": "Sn3Se2S2", "space_group": "C2/m", "property": "Mössbauer parameters", "of": {"nucleus": "119Sn"}, "method": {"name": "r²SCAN+rVV10", "program": "dft", "known_error": "In our tests its isomer shifts missed 27 measured ones by 0.12 mm/s on average, and its splittings were typically a quarter off, and too large for tin(II)."}, "notes": ["The parameters are for atoms at rest. Velocities are for the γ ray of 23.87 keV. The splitting has the sign of eQVzz, for the excited level's tabulated quadrupole moment Q of −132 mb (Stone, IAEA, INDC(NDS)-0833, 2021). A site's number counts its element's sites in the structure's order.", "The isomer shift is against CaSnO₃ or SnO₂, from the density at the nucleus by a straight line that is fitted to the measured shifts of 27 sites. How well it ranks similar crystals hasn't been tested.", "Spin–orbit coupling is left out, which can move the gradients at and beside Sn. In our tests it moved some heavy elements' by next to nothing, and Bi's in Bi₂Se₃ by over half."], "caution": "The crystal's structure or ground state is in some doubt; see the notes after the results.", "values": {"sites": {"Sn1": {"isomer_shift_mm_per_s": 1.69, "quadrupole_splitting_mm_per_s": -1.2, "Vzz_1e21_V_per_m2": 14.5, "asymmetry": 0.09, "Vzz_axis": "towards a neighbouring S"}, "Sn2": {"isomer_shift_mm_per_s": 3.27, "quadrupole_splitting_mm_per_s": 0.89, "Vzz_1e21_V_per_m2": -10.6, "asymmetry": 0.19, "Vzz_axis": "at 44° to its shortest bond (to S)"}}, "mean_isomer_shift_mm_per_s": 2.74}, "structure": {"cell": {"a": 15.03, "b": 3.884, "c": 6.374, "beta": 105.11}, "sites": [["Sn", "2a", 0, 0, 0], ["Sn", "4i", 0.2492, 0, 0.2623], ["Se", "4i", 0.4203, 0, 0.72], ["S", "4i", 0.1522, 0, 0.8501]], "relaxed_in": "r²SCAN+rVV10", "starting_structure": "a calculated one from the Alexandria database"}, "ground_state": {"method": "r²SCAN+rVV10", "program": "dft", "energy_above_hull_meV_per_atom": 70, "magnetic_order": "none"}, "notes_on_the_results": {"notes": ["By Löwdin's projections, Sn1's valence shell holds 1.32 s and 2.00 p electrons, of which the p orbital along the axis of Vzz holds 0.61 electrons, and the two across it 0.69 each on average; Sn2's valence shell holds 1.76 s and 1.79 p electrons, of which the p orbital along the axis of Vzz holds 0.68 electrons, and the two across it 0.55 each on average. These counts move charge from anions to cations, so they compare only between sites with like neighbours, and to about 0.03 electron. In our tests an imbalance of under 0.2 electron followed the gradient poorly. In a few test crystals an s electron was worth about +3.6 mm/s of shift, and a p electron −0.4.", "The remaining notes are on the crystal's structure and ground state.", "The crystal's relaxation moved far from the starting structure.", "Another structure of this formula, one from Alexandria in space group C2/m too but with its atoms arranged differently, lies 26 meV per atom below the crystal.", "In r²SCAN+rVV10, a gap as narrow as this crystal's is often half the real one, or less."]}, "run_times": {"this_property": ["r²SCAN+rVV10 single point with electric field gradients (7 atoms, 225 k-points): 16 s on 4 vCPUs (AMD EPYC).", "r²SCAN+rVV10 single point (7 atoms, 225 k-points): 25 s on 4 vCPUs (AMD EPYC).", "Together these used 2.7 vCPU-minutes."]}}